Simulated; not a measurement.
{"material": "amorphous In₆₂Zn₂₀Sn₁₈ oxide", "family": "amorphous oxide semiconductors", "design": {"base": "In", "second": "Zn", "second_percent": 20, "third": "Sn", "third_percent": 18, "fourth": null, "fourth_percent": 0}, "nominal_atomic_percent": {"In": 24.9, "O": 59.84, "Sn": 7.23, "Zn": 8.03}, "method": "One cell of this glass, which learned potentials quenched from the melt and DFT then relaxed. One cell's values scatter about the glass's. Springs kept the hot anions from pairing. So fast a quench leaves more disorder than a real glass has, and the composition may really crystallise or unmix. VASP then calculated the cells in r²SCAN+rVV10 at one k-point, without spin. A cell counts as relaxed if no force is over 0.15 eV/Å. A learned potential proposes how the ions follow a strain or a field, and directions in which it slides are pinned. That can leave one cell's modulus a fifth too high. The moduli are Voigt's averages, an upper bound. Neighbours are counted within 1.32 times the cation's usual distance to its three nearest anions, and their means are over the cations. The mean bond length averages each kind of bond's median. The formation energy is from the elements' crystals and molecules, whose runs had their own cutoff and k-meshes, with no correction. The electrons' responses are plain r²SCAN's. ε∞ is from our DFT code, by perturbation theory on a 3×3×3 mesh, with the cells as VASP had relaxed them. The ions' part of κ is VASP's, with Born charges from a finite field at one k-point. The spectrum is VASP's, of independent electrons on a 3×3×3 mesh, with the empty bands raised by HSE06's shift. Tauc's line is fitted where α is 30,000 to 200,000 per cm, and no gap is given where it ends well below the cells' lowest transitions. The index is at 633 nm, from our DFT code's ε∞, with that spectrum's dispersion.", "check_against_measurements": {"summary": "Against measurements on dense films and bulk glasses of oxides and oxynitrides, this method's mean error, and its root-mean-square error in a change, were: density 1% low and 5% (45 cases); Young's modulus 18% low and 21% (29 cases); index 1% high and 3% (34 cases); dielectric constant κ 3% low and 37% (76 cases); Tauc gap 13% low and 23% (31 cases, and 1 with no value). Over amorphous materials of all sorts, they were 1% high and 2% for 50 bond lengths, and 1% high and 13% for 53 coordination numbers. No formation energy or thermal conductivity was compared. Those cases had ε∞ from VASP's finite field at one k-point, so the index and κ with our DFT code's ε∞ haven't been compared with measurements.", "properties": {"density": {"bar": "met", "least_change_taken_as_resolved": "12%"}, "Young's modulus": {"bar": "missed, with an error in a change of 21% (23% among films), against a bar of 11% and 64% for predicting no change", "least_change_taken_as_resolved": "26%"}, "refractive index": {"bar": "missed, with an error in a change of 4.1% among films, against a bar of 3.5% and 19% for predicting no change", "least_change_taken_as_resolved": "7%"}, "dielectric constant κ": {"bar": "missed, with an error in a change of 37% (45% among films), against a bar of 15% and 90% for predicting no change", "least_change_taken_as_resolved": "57%"}, "mean bond length": {"bar": "missed, with an error in a change of 2.7% among films, against a bar of 2% and 22% for predicting no change", "least_change_taken_as_resolved": "4%"}, "mean coordination number": {"bar": "missed, with an error in a change of 13% (15% among films), against a bar of 10% and 69% for predicting no change", "least_change_taken_as_resolved": "17%"}}}, "atoms_in_the_cell": {"In": 24, "O": 58, "Sn": 7, "Zn": 8}, "density_g_per_cm3": 6.628, "youngs_modulus_gpa": 94.35, "mean_coordination": 5.359, "mean_bond_length_angstrom": 2.111, "formation_energy_ev_per_atom": -1.732, "static_dielectric_constant": 16.054, "refractive_index": 2.187, "bulk_modulus_gpa": 99.164, "shear_modulus_gpa": 35.168, "electronic_dielectric_constant": 4.473, "hse06_gap_between_levels_at_gamma_ev": 2.048, "failures": [], "structure_from_the_learned_potential": {"cubic_cell_side_angstrom": 10.817, "positions_angstrom": {"In": [[2.447, 8.021, 6.903], [7.523, 6.458, 9.207], [7.723, 4.234, 6.234], [10.453, 3.778, 4.433], [4.746, 1.452, 9.421], [1.673, 0.318, 7.239], [2.311, 2.652, 0.505], [5.415, 6.491, 6.563], [10.437, 1.733, 9.721], [6.4, 9.546, 2.958], [9.632, 8.872, 1.562], [7.501, 1.425, 0.941], [9.08, 4.502, 1.184], [2.444, 2.565, 4.231], [5.866, 4.509, 3.467], [10.087, 6.482, 7.102], [0.127, 8.84, 4.664], [4.686, 8.791, 9.025], [1.334, 3.731, 7.79], [9.559, 1.013, 6.494], [5.688, 4.106, 0.433], [0.766, 6.664, 9.938], [4.732, 3.152, 6.449], [1.843, 10.166, 0.039]], "O": [[0.381, 8.612, 0.137], [7.857, 0.077, 5.67], [6.014, 7.608, 10.178], [3.775, 6.884, 5.324], [8.878, 10.137, 10.693], [5.954, 10.408, 9.487], [9.916, 3.141, 2.521], [0.555, 1.731, 4.272], [0.149, 10.312, 6.133], [2.711, 6.098, 10.666], [5.972, 0.081, 1.387], [2.884, 9.524, 5.284], [3.411, 8.786, 10.79], [6.16, 2.862, 2.086], [0.55, 10.747, 9.169], [2.422, 7.086, 2.753], [3.933, 7.02, 8.08], [9.438, 7.295, 9.175], [7.877, 5.285, 2.722], [5.424, 1.282, 7.372], [5.966, 4.602, 7.432], [4.896, 5.515, 1.781], [3.129, 2.06, 2.343], [0.786, 8.242, 8.203], [3.312, 10.004, 7.792], [8.721, 4.866, 8.009], [6.303, 3.005, 5.0], [4.711, 8.412, 2.509], [5.602, 9.169, 6.698], [7.484, 4.903, 10.569], [3.884, 4.167, 4.529], [7.176, 8.336, 4.434], [9.324, 7.969, 5.78], [8.679, 1.736, 8.332], [0.664, 1.055, 0.906], [6.671, 5.764, 4.978], [1.126, 7.101, 5.474], [7.651, 8.448, 1.681], [8.988, 2.646, 0.093], [1.263, 4.692, 3.223], [8.568, 9.842, 7.926], [1.399, 4.084, 5.666], [3.351, 3.945, 7.748], [7.205, 7.243, 7.312], [9.39, 5.399, 5.292], [10.816, 10.003, 2.903], [0.421, 1.941, 7.498], [5.372, 0.256, 4.176], [2.992, 0.943, 10.249], [3.18, 1.485, 5.93], [6.481, 2.355, 10.072], [10.499, 5.901, 0.723], [8.923, 2.672, 5.404], [10.053, 7.425, 3.163], [0.88, 5.673, 8.115], [3.986, 3.513, 10.303], [0.956, 3.333, 9.919], [8.407, 0.765, 2.764]], "Sn": [[3.851, 7.16, 1.185], [8.336, 6.706, 4.068], [7.624, 8.992, 6.329], [10.406, 1.17, 2.623], [10.015, 9.234, 9.174], [2.369, 5.624, 4.616], [4.492, 10.692, 6.02]], "Zn": [[3.492, 8.382, 3.925], [7.377, 1.49, 4.404], [6.924, 9.308, 0.06], [3.563, 5.223, 9.141], [0.696, 6.292, 2.258], [7.214, 0.49, 8.325], [8.015, 3.406, 9.197], [4.871, 1.304, 2.47]]}}, "structure_relaxed_by_dft": {"cubic_cell_side_angstrom": 10.807, "positions_angstrom": {"In": [[2.438, 7.986, 6.91], [7.524, 6.447, 9.186], [7.717, 4.238, 6.226], [10.44, 3.779, 4.422], [4.714, 1.474, 9.392], [1.669, 0.304, 7.228], [2.287, 2.671, 0.524], [5.411, 6.507, 6.552], [10.42, 1.728, 9.711], [6.4, 9.536, 2.939], [9.621, 8.866, 1.567], [7.496, 1.397, 0.919], [9.068, 4.488, 1.171], [2.439, 2.56, 4.24], [5.863, 4.502, 3.462], [10.097, 6.469, 7.086], [0.136, 8.828, 4.664], [4.67, 8.787, 9.03], [1.332, 3.731, 7.788], [9.556, 1.038, 6.474], [5.689, 4.096, 0.433], [0.776, 6.661, 9.93], [4.726, 3.15, 6.434], [1.837, 10.164, 0.047]], "O": [[0.377, 8.606, 0.145], [7.835, 0.092, 5.691], [6.014, 7.597, 10.148], [3.757, 6.879, 5.333], [8.87, 10.163, 10.693], [5.926, 10.411, 9.475], [9.901, 3.133, 2.516], [0.545, 1.73, 4.28], [0.137, 10.303, 6.126], [2.71, 6.096, 10.666], [5.957, 0.075, 1.376], [2.859, 9.513, 5.298], [3.403, 8.78, 10.799], [6.17, 2.85, 2.085], [0.553, 10.738, 9.157], [2.419, 7.067, 2.773], [3.933, 6.997, 8.084], [9.44, 7.283, 9.16], [7.876, 5.271, 2.718], [5.425, 1.279, 7.355], [5.952, 4.612, 7.427], [4.911, 5.517, 1.781], [3.119, 2.065, 2.35], [0.802, 8.25, 8.208], [3.322, 10.001, 7.795], [8.733, 4.857, 7.995], [6.293, 3.008, 4.996], [4.713, 8.389, 2.526], [5.594, 9.134, 6.67], [7.477, 4.906, 10.556], [3.885, 4.176, 4.524], [7.212, 8.355, 4.415], [9.33, 7.968, 5.787], [8.678, 1.735, 8.311], [0.656, 1.057, 0.911], [6.657, 5.773, 4.965], [1.111, 7.08, 5.469], [7.644, 8.423, 1.662], [8.969, 2.635, 0.088], [1.265, 4.666, 3.193], [8.54, 9.813, 7.943], [1.4, 4.099, 5.662], [3.36, 3.837, 7.798], [7.213, 7.228, 7.294], [9.38, 5.398, 5.28], [10.806, 9.993, 2.91], [0.43, 1.941, 7.479], [5.36, 0.247, 4.165], [2.975, 0.961, 10.254], [3.178, 1.478, 5.923], [6.464, 2.353, 10.05], [10.484, 5.888, 0.705], [8.905, 2.68, 5.383], [10.045, 7.413, 3.154], [0.937, 5.693, 8.09], [3.968, 3.517, 10.334], [0.936, 3.343, 9.911], [8.387, 0.749, 2.767]], "Sn": [[3.85, 7.149, 1.195], [8.329, 6.699, 4.054], [7.629, 8.985, 6.324], [10.388, 1.165, 2.628], [10.007, 9.227, 9.172], [2.363, 5.626, 4.583], [4.493, 10.677, 6.013]], "Zn": [[3.485, 8.388, 3.932], [7.363, 1.492, 4.395], [6.923, 9.294, 0.035], [3.572, 5.204, 9.134], [0.688, 6.281, 2.242], [7.197, 0.496, 8.304], [7.996, 3.4, 9.181], [4.858, 1.303, 2.459]]}}, "run_times": ["r²SCAN response to a field in our DFT code, 4 runs (97 to 102 atoms): 30 to 36 s each on one H100."]}